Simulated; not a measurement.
{"formula": "SnBi", "space_group": "Imm2", "property": "electric field gradients and quadrupole couplings", "method": {"name": "r²SCAN+rVV10", "program": "dft", "known_error": "In our tests on 74 crystals, 83 quadrupole couplings of various elements lay typically 10% from the measured ones, and within 25% four times in five, though small ones can be far off."}, "notes": ["The gradients are for atoms at rest. Vzz is the tensor's principal value of largest size. A coupling is the size of eQVzz/h, for the isotope's tabulated quadrupole moment Q (Stone, IAEA, INDC(NDS)-0833, 2021, and for Bi arXiv:2503.19488). The gradients are calculated with harder PAW data than usual, which can change the gradients at elements other than Bi by about a tenth.", "Spin–orbit coupling is left out, which can move the gradients at and beside Sn and Bi. In our tests it moved some heavy elements' by next to nothing, and Bi's in Bi₂Se₃ by over half."], "caution": "Some of these results are doubtful; see the notes after them.", "values": {"sites": {"Sn": {"Vzz_1e21_V_per_m2": 0.52, "asymmetry": 0.56}, "Bi": {"Vzz_1e21_V_per_m2": 15.4, "asymmetry": 0.62, "Vzz_axis": "along c (towards a neighbouring Bi)", "isotope": "209Bi", "quadrupole_coupling_size_MHz": 157, "highest_NQR_line_MHz": 25.3}}}, "structure": {"cell": {"a": 6.049, "b": 6.179, "c": 3.248}, "sites": [["Sn", "2a", 0, 0, 0], ["Bi", "2b", 0, 0.5, 0.2129]], "relaxed_in": "r²SCAN+rVV10", "starting_structure": "a calculated one from the Alexandria database"}, "ground_state": {"method": "r²SCAN+rVV10", "program": "dft", "energy_above_hull_meV_per_atom": 93, "magnetic_order": "none"}, "notes_on_the_results": {"notes": ["By Löwdin's projections, Bi's p orbital along the axis of Vzz holds 0.99 electrons, and the two across it 1.05 each on average. These counts move charge from anions to cations, so they compare only between sites with like neighbours, and to about 0.03 electron. In our tests an imbalance of under 0.2 electron followed the gradient poorly.", "At Sn, a coarser mesh of k-points may change the gradient by up to a quarter, or by 0.04 × 10²¹ V/m² where it is small.", "The remaining notes are on the crystal's structure and ground state.", "Another structure of this formula, one built by analogy in space group Fm-3m, lies 25 meV per atom below the crystal."]}, "run_times": {"this_property": ["r²SCAN+rVV10 single point with electric field gradients, 2 runs (2 atoms, 800 eV cutoff): 35 s (7,776 k-points) and 80 s (20,577 k-points) on 16 vCPUs (Intel Xeon).", "r²SCAN+rVV10 single point (2 atoms, 3,993 k-points): 16 s on 4 vCPUs (AMD EPYC).", "Together these used 32 vCPU-minutes."]}}